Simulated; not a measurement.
{"formula": "Cs3Nb2Br9", "space_group": "P6_3/mmc", "property": "electric field gradients and quadrupole couplings", "method": {"name": "r²SCAN+rVV10", "program": "dft", "known_error": "In our tests on 74 crystals, none a known magnet or with a U, 83 quadrupole couplings lay typically 10% from the measured ones, but small ones can be far off, and in four salts with nearly degenerate d orbitals Fe's Mössbauer splittings were mostly 1.6 to 3 times too large."}, "notes": ["The gradients are for atoms at rest. Vzz is the tensor's principal value of largest size. A coupling is the size of eQVzz/h, for the isotope's tabulated quadrupole moment Q (Stone, IAEA, INDC(NDS)-0833, 2021). A site's number counts its element's sites in the structure's order.", "The gradients are those of the magnetic state, whose order, uneven filling of the orbitals or slight distortion can give a site a gradient or an asymmetry that the structure's symmetry forbids. Where it makes a site's atoms differ, the largest is given. An NQR line leaves out the hyperfine field of that order, which would split it.", "The remaining notes are on the crystal's structure and ground state.", "Without a U, the gap in r²SCAN+rVV10 of a compound with moments on an open d shell can be several times too narrow.", "r²SCAN+rVV10 can choose the wrong magnetic order, or give one to a crystal that really has none."], "caution": "Some of these results are doubtful; see the notes after them.", "values": {"sites": {"Cs1": {"Vzz_1e21_V_per_m2": -4.87, "asymmetry": 0.01, "isotope": "133Cs", "quadrupole_coupling_size_MHz": 0.404, "highest_NQR_line_MHz": 0.087}, "Cs2": {"Vzz_1e21_V_per_m2": 0.8, "asymmetry": 0.02, "isotope": "133Cs", "quadrupole_coupling_size_MHz": 0.067, "highest_NQR_line_MHz": 0.014}, "Nb": {"Vzz_1e21_V_per_m2": -9.84, "asymmetry": 0.01, "isotope": "93Nb", "quadrupole_coupling_size_MHz": 76.1, "highest_NQR_line_MHz": 12.7}, "Br1": {"Vzz_1e21_V_per_m2": 17.6, "asymmetry": 0.91, "Vzz_axis": "at right angles to c", "isotope": "79Br", "quadrupole_coupling_size_MHz": 131, "highest_NQR_line_MHz": 74.3}, "Br2": {"Vzz_1e21_V_per_m2": 17.8, "asymmetry": 0.09, "Vzz_axis": "towards a neighbouring Nb", "isotope": "79Br", "quadrupole_coupling_size_MHz": 133, "highest_NQR_line_MHz": 66.5}}}, "structure": {"cell": {"a": 7.697, "c": 18.062}, "sites": [["Cs", "2b", 0, 0, 0.25], ["Cs", "4f", "1/3", "2/3", 0.0736], ["Nb", "4f", "1/3", "2/3", 0.6754], ["Br", "6h", 0.493, 0.986, 0.25], ["Br", "12k", 0.1728, 0.3456, 0.5929]], "relaxed_in": "r²SCAN+rVV10", "starting_structure": "a calculated one from the Materials Cloud three-dimensional crystals database, as copied in the data set Massive Atomic Diversity"}, "ground_state": {"method": "r²SCAN+rVV10", "program": "dft", "energy_above_hull_meV_per_atom": 0, "magnetic_order": "antiferromagnetic"}, "notes_on_the_results": {"notes": ["By Löwdin's projections, Br1's p orbital along the axis of Vzz holds 1.67 electrons, and the two across it 1.80 each on average; Br2's p orbital along the axis of Vzz holds 1.68 electrons, and the two across it 1.83 each on average. These counts move charge from anions to cations, so they compare only between sites with like neighbours, and to about 0.03 electron. In our tests an imbalance of under 0.2 electron followed the gradient poorly.", "Where the asymmetry is near 1, Vzz's sign and axis say little."]}, "run_times": {"this_property": ["r²SCAN+rVV10 single point with electric field gradients (56 atoms, 30 k-points, spin-polarised): 3.1 min on 16 vCPUs (AMD EPYC).", "r²SCAN+rVV10 single point (56 atoms, 30 k-points, spin-polarised): 3.9 min on 16 vCPUs (AMD EPYC).", "Together these used 1.9 vCPU-hours."]}}